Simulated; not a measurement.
{"formula": "NdGaO3", "space_group": "Pnma", "property": "sound speeds, the Debye temperature, and rough estimates of the thermal conductivity", "method": {"name": "Christoffel's equation for sound, starting from the crystal as relaxed in rev-vdW-DF2", "program": "VASP 6.6.1", "in_general": "The elastic constants, from strained cells in the ground state's own method, give the speeds and the Debye temperature. Cahill's model gives the conductivity of a glass, and Slack's formula a rough one for the crystal, with no scattering calculated and the anharmonicity guessed from Poisson's ratio. In our test on 51 measured crystals, with r²SCAN's elastic constants, Slack's was typically off by a factor of 2.6, either way. The ground state's own program gives the stresses. Our own scripts fit the elastic constants to them, and apply the published formulas.", "caveats": ["Our PAW files hold the 4f electrons of Nd in the core, as those of a trivalent ion, so its 4f moments and levels are left out unless a method treats that shell by name."]}, "values": {"longitudinal_sound_speed_of_a_polycrystal_in_km/s": null, "shear_sound_speed_of_a_polycrystal_in_km/s": null, "Debye_mean_of_the_sound_speeds_in_km/s": null, "highest_sound_speed_in_any_direction_in_km/s": null, "lowest_sound_speed_in_any_direction_in_km/s": null, "acoustic_impedance_of_a_polycrystal_in_MRayl": null, "Debye_temperature_from_the_elastic_constants_in_K": null, "least_lattice_thermal_conductivity_at_300_K_by_Cahill's_model_in_W/(m_K)": null, "lattice_thermal_conductivity_at_300_K_by_Slack's_formula_in_W/(m_K)": null}, "structure": {"cell": {"a": 5.571, "b": 7.755, "c": 5.444}, "sites": [["Nd", "4c", 0.0502, 0.25, 0.4877], ["Ga", "4a", 0, 0, 0], ["O", "4c", 0.4796, 0.25, 0.5848], ["O", "8d", 0.2078, 0.5453, 0.7083]], "relaxed_in": "rev-vdW-DF2", "starting_structure": "a measured one from the Crystallography Open Database"}, "notes_on_the_results": {"notes": ["Sound, from the elastic constants by VASP's rev-vdW-DF2: not settled. Two cells with opposite strains lie on average 0.05 meV per atom lower than they would if their stress were linear in the strain, so the stresses give no reliable elastic constants. That happens where the atoms are about to shift off their places, and any strain of that kind tips them."]}, "run_times": {"this_calculation": ["The learned potential PET-OMat, finite-difference Hessian to precondition DFT's relaxation, 7 runs (20 atoms): 8 to 10 s each on 4 vCPUs (Intel Xeon), summing to 63 s.", "VASP, rev-vdW-DF2 relaxation in a fixed cell for the elastic constants, 7 runs (20 atoms, 72 k-points): from 2.5 min (2 steps) to 4.4 min (3 steps) on 32 vCPUs (AMD EPYC), summing to 26 min.", "Together these used 14 vCPU-hours."]}}